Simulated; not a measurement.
{"material": "amorphous SiO₂/largely crystalline HfO₂ with an oxide layer of 75% Sm and 25% Ta", "family": "dipole layers between amorphous silica and largely crystalline hafnia", "design": {"dopant": "Sm", "codopant": "Ta", "share": 25}, "added_cations_1e14_per_cm2": {"Sm": 5.44, "Ta": 1.81}, "method": "Learned potentials made this structure. NEP89 quenched the two films, and PET-MAD relaxed them, and then, with every mass set to 25 u, melted the middle of the stack at 5000 K, held it at 3200 K for 4.5 ps, cooled it to 1400 K in 9 ps and then to 100 K, and relaxed it. r²SCAN in our DFT code at 500 eV (PAW, Γ point, dipole correction) then relaxed it for up to 12 steps, towards 0.12 eV/Å. Atoms tagged 0 stayed where the potentials put them, and those tagged 2 moved as one body. The undoped stacks' and crystalline oxides' values were calculated beforehand in our DFT code, with the same PAW files. A threshold shift is the vacuum step of a blank, which is the same stack with a layer of HfO₂, less this stack's. The learned potential is poor for open 4f shells, so it melted Y in place of Sm, and only the DFT relaxation tells the two apart. There Sm is trivalent, with its 4f electrons held in the core, so their levels are left out of the gap.", "check_against_measurements": "This method missed its check: for six elements, differences between mean shifts were 0.32 V off, where 0.25 was allowed and predicting no change gives 0.44. That supports a large change's direction, and not its size. The other quantities are unchecked. No measured shift was compared for Sm.", "limits": "There is no silicon channel, gate metal or fixed charge, and the layer was put at the interface by hand. The potentials have no explicit long-range electrostatics. PET-MAD's energies favour large dipoles more than r²SCAN's do, so it probably exaggerates differences between layers. The slab's free faces can set its gap. The melt's height is fixed by an assumed volume for each oxide, which the added thickness mostly repeats.", "note": "This is one small glass. Its step scatters from glass to glass by 0.6 to 1.2 V, depending on the layer, so only the mean of many is a prediction. A state's shares are as our DFT code divides it among the atoms, and another division would give other shares.", "caution": "Some of these results are doubtful; see the notes after them.", "zero_of_the_shifts": "The blank only adds HfO₂ to HfO₂, which should shift nothing, yet its vacuum step lies 0.26 ± 0.05 V from that of the stack with no layer, for an unknown cause. So the zero of these shifts is unsure by about that much, and those from the blank were mostly more negative than the measured ones.", "threshold_shift_of_all_cells_V": {"mean": -0.351, "standard_error": 0.07, "cells": 128, "mean_from_the_stack_with_no_layer": -0.087}, "r2SCAN": {"vacuum_step_hafnia_less_silica_eV": -0.271, "slab_gap_eV": 4.097, "highest_filled_state_shares": {"Si": 0.01, "O": 0.95, "Hf": 0.03, "Sm": 0.0, "Ta": 0.0}, "lowest_empty_state_shares": {"Si": 0.16, "O": 0.65, "Hf": 0.06, "Sm": 0.06, "Ta": 0.06}, "threshold_shift_V": -1.646, "largest_force_left_eV_per_angstrom": 0.146, "dopants": {"Sm": {"effective_coordination_number": 5.19, "oxygen_bond_angstrom": 2.309, "share_of_its_oxygens_on_Si": 0.43, "share_of_its_oxygens_on_Hf": 0.5}, "Ta": {"effective_coordination_number": 4.59, "oxygen_bond_angstrom": 1.919, "share_of_its_oxygens_on_Si": 0.11, "share_of_its_oxygens_on_Hf": 0.56}}, "Si_O_Si_bridges": 41, "oxygens_on_one_Si": 14, "O_O_bonds": 0}, "structure_from_the_learned_potentials": {"cell_angstrom": [10.5, 10.5, 29.0], "elements": "Si Si O O Si O Si O O O O O Si O O O Si O O O O Si O O Si O O O O O Si O O O O O O Si O O Si O O O Si O O O O O O Si O Si O O O Si O Si Si O Si Si Si Si Si O Si O Si O O O O Hf O Hf O O Hf O O Hf Hf Hf O Hf Hf O Hf O O O O O O O O Hf Hf O O O Hf Hf O Hf O O O O O Hf O O Hf Hf O O O Hf O O O O O Hf O O O Hf Hf O O O O Hf Hf Hf O O O O O O Sm O Sm O O O Sm Sm O O O Sm Ta O O Ta O O O Sm", "tags": "1110110010101001010011110011100110001110111001110010000001111010000001102221222211111211211112222121222122122211211222111121112111222122112121211111111111111111111111", "positions_angstrom": [[9.421, 6.835, 11.508], [10.47, 4.004, 11.639], [9.541, 7.555, 9.986], [8.092, 8.083, 7.685], [0.214, 2.716, 8.993], [10.406, 5.597, 11.853], [3.524, 4.917, 7.711], [3.116, 3.634, 6.766], [5.96, 9.394, 16.291], [4.098, 6.416, 5.219], [4.04, 3.214, 11.299], [0.769, 2.7, 5.79], [4.391, 8.847, 16.335], [2.774, 8.664, 6.189], [2.64, 6.227, 7.352], [7.669, 1.721, 9.644], [5.498, 5.743, 5.851], [0.501, 3.866, 10.083], [1.29, 6.825, 5.263], [4.812, 10.078, 5.783], [1.595, 9.556, 9.903], [4.199, 4.675, 10.622], [0.812, 3.322, 12.813], [3.99, 8.593, 10.396], [6.309, 0.128, 5.977], [5.06, 5.32, 7.358], [6.237, 7.383, 10.141], [3.42, 5.695, 11.573], [3.388, 4.594, 9.248], [6.863, 2.955, 7.42], [2.055, 2.389, 6.746], [5.238, 1.909, 9.338], [1.616, 2.196, 18.071], [10.346, 6.828, 7.604], [1.585, 2.335, 8.304], [8.13, 5.674, 8.698], [7.413, 9.226, 14.149], [8.812, 1.803, 10.747], [3.535, 0.613, 10.784], [6.619, 6.899, 5.795], [7.511, 9.027, 15.768], [10.185, 1.442, 9.917], [7.98, 6.056, 11.395], [3.594, 10.123, 8.218], [2.75, 7.057, 5.958], [8.989, 3.218, 11.499], [5.825, 4.864, 10.317], [5.976, 9.529, 11.808], [6.418, 1.572, 5.218], [9.166, 7.465, 5.363], [8.708, 0.569, 11.8], [3.431, 10.082, 6.612], [10.021, 4.987, 5.853], [7.791, 7.989, 6.078], [2.642, 0.963, 6.248], [6.151, 4.342, 5.244], [6.517, 0.387, 7.562], [3.62, 6.375, 13.076], [9.792, 8.077, 12.438], [3.142, 9.812, 9.749], [4.673, 1.796, 10.845], [9.66, 3.036, 7.773], [7.028, 5.947, 10.077], [9.029, 7.041, 8.524], [10.364, 6.546, 5.993], [6.956, 3.012, 5.787], [6.589, 1.735, 8.448], [8.534, 3.008, 5.391], [9.867, 3.431, 6.198], [3.586, 9.565, 15.091], [5.31, 8.171, 11.254], [7.341, 9.453, 5.525], [5.985, 7.331, 23.776], [8.377, 9.08, 21.769], [3.177, 0.33, 23.723], [2.912, 2.042, 19.641], [5.656, 2.081, 21.965], [9.794, 0.327, 22.254], [5.984, 0.331, 23.776], [3.128, 9.082, 21.766], [8.295, 1.806, 16.015], [3.208, 2.076, 14.236], [3.935, 4.984, 17.911], [0.467, 0.441, 18.022], [5.819, 0.086, 18.552], [7.129, 9.08, 23.353], [1.492, 5.528, 18.097], [7.096, 0.223, 12.988], [4.543, 7.331, 22.249], [2.418, 7.171, 13.793], [8.492, 9.242, 19.686], [6.873, 8.839, 18.704], [1.738, 7.544, 19.461], [5.656, 5.58, 21.964], [3.127, 2.082, 21.767], [0.735, 0.327, 23.779], [3.127, 5.584, 21.767], [3.896, 5.134, 14.098], [8.425, 3.831, 23.728], [0.183, 7.195, 18.163], [1.88, 5.578, 23.354], [5.984, 3.832, 23.778], [0.405, 9.079, 21.966], [5.458, 3.323, 16.378], [7.13, 5.58, 23.354], [1.88, 2.078, 23.354], [9.898, 1.719, 14.864], [7.129, 2.079, 23.354], [0.735, 3.828, 23.782], [3.176, 3.83, 23.722], [4.227, 7.253, 20.128], [4.266, 3.874, 20.108], [8.377, 2.082, 21.77], [2.945, 5.552, 19.622], [4.477, 1.959, 18.372], [3.177, 7.331, 23.725], [9.793, 7.328, 22.254], [4.544, 3.831, 22.25], [9.319, 7.343, 20.044], [9.517, 3.768, 19.933], [9.582, 2.039, 17.856], [0.403, 3.813, 18.266], [0.405, 5.578, 21.967], [1.735, 3.829, 19.885], [8.458, 3.857, 16.105], [4.099, 7.302, 16.334], [0.404, 2.079, 21.969], [1.178, 2.505, 14.622], [0.961, 7.38, 16.339], [9.405, 5.612, 17.861], [0.737, 7.328, 23.779], [1.882, 9.077, 23.353], [9.793, 3.828, 22.255], [4.394, 0.179, 20.147], [8.426, 7.331, 23.729], [8.426, 0.329, 23.727], [1.895, 0.133, 19.474], [3.149, 8.974, 19.669], [4.544, 0.332, 22.251], [8.221, 2.035, 19.537], [5.655, 9.081, 21.963], [10.0, 9.114, 18.249], [8.377, 5.582, 21.769], [4.038, 9.463, 17.847], [7.103, 0.426, 20.074], [6.594, 5.227, 14.735], [5.238, 3.383, 14.308], [6.84, 3.583, 19.49], [3.568, 0.243, 13.265], [1.199, 3.906, 15.963], [6.593, 5.414, 17.738], [5.52, 1.5, 12.221], [2.602, 5.794, 16.006], [0.181, 9.784, 11.43], [1.498, 10.264, 13.05], [8.437, 10.231, 16.293], [4.87, 7.38, 12.619], [8.014, 5.498, 19.563], [7.624, 5.54, 16.176], [7.054, 1.544, 17.788], [9.643, 0.476, 20.051], [5.337, 3.708, 18.184], [6.923, 1.618, 14.445], [8.004, 7.494, 16.077], [1.153, 0.059, 16.262], [1.34, 8.911, 14.878]]}, "structure_after_r2SCAN": {"cell_angstrom": [10.5, 10.5, 29.0], "elements": "Si Si O O Si O Si O O O O O Si O O O Si O O O O Si O O Si O O O O O Si O O O O O O Si O O Si O O O Si O O O O O O Si O Si O O O Si O Si Si O Si Si Si Si Si O Si O Si O O O O Hf O Hf O O Hf O O Hf Hf Hf O Hf Hf O Hf O O O O O O O O Hf Hf O O O Hf Hf O Hf O O O O O Hf O O Hf Hf O O O Hf O O O O O Hf O O O Hf Hf O O O O Hf Hf Hf O O O O O O Sm O Sm O O O Sm Sm O O O Sm Ta O O Ta O O O Sm", "tags": "1110110010101001010011110011100110001110111001110010000001111010000001102221222211111211211112222121222122122211211222111121112111222122112121211111111111111111111111", "positions_angstrom": [[9.395, 6.661, 11.558], [10.465, 3.798, 11.701], [9.556, 7.461, 10.032], [8.092, 8.083, 7.685], [0.205, 2.692, 8.989], [10.297, 5.388, 11.975], [3.524, 4.917, 7.711], [3.116, 3.634, 6.766], [5.985, 8.784, 15.865], [4.098, 6.416, 5.219], [4.053, 3.071, 11.273], [0.769, 2.7, 5.79], [4.41, 8.211, 15.992], [2.774, 8.664, 6.189], [2.64, 6.227, 7.352], [7.649, 1.783, 9.623], [5.498, 5.743, 5.851], [0.435, 3.818, 10.107], [1.29, 6.825, 5.263], [4.812, 10.078, 5.783], [1.478, 9.486, 9.576], [4.256, 4.494, 10.527], [0.861, 3.004, 12.737], [3.76, 8.407, 10.282], [6.309, 0.128, 5.977], [5.06, 5.32, 7.358], [6.064, 7.177, 10.006], [3.482, 5.636, 11.308], [3.412, 4.401, 9.181], [6.863, 2.955, 7.42], [2.055, 2.389, 6.746], [5.182, 1.85, 9.249], [1.681, 1.572, 17.768], [10.346, 6.828, 7.604], [1.585, 2.335, 8.304], [8.13, 5.674, 8.698], [7.25, 8.661, 13.615], [8.794, 1.707, 10.711], [3.447, 0.484, 10.677], [6.619, 6.899, 5.795], [7.493, 8.434, 15.221], [10.158, 1.39, 9.848], [7.908, 6.02, 11.357], [3.594, 10.123, 8.218], [2.75, 7.057, 5.958], [8.968, 3.048, 11.566], [5.885, 4.65, 10.241], [5.776, 9.393, 11.489], [6.418, 1.572, 5.218], [9.166, 7.465, 5.363], [8.62, 0.339, 11.55], [3.431, 10.082, 6.612], [10.021, 4.987, 5.853], [7.791, 7.989, 6.078], [2.642, 0.963, 6.248], [6.151, 4.342, 5.244], [6.517, 0.387, 7.562], [3.546, 6.183, 12.86], [9.833, 7.875, 12.513], [3.03, 9.715, 9.657], [4.61, 1.633, 10.741], [9.66, 3.036, 7.773], [6.997, 5.829, 10.02], [9.029, 7.041, 8.524], [10.364, 6.546, 5.993], [6.956, 3.012, 5.787], [6.589, 1.735, 8.448], [8.534, 3.008, 5.391], [9.867, 3.431, 6.198], [3.434, 8.992, 14.962], [5.123, 7.989, 11.074], [7.341, 9.453, 5.525], [6.065, 6.722, 23.366], [8.457, 8.471, 21.359], [3.257, -0.279, 23.314], [3.026, 1.408, 19.255], [5.736, 1.472, 21.556], [9.874, -0.282, 21.845], [6.064, -0.278, 23.367], [3.208, 8.473, 21.357], [8.321, 1.234, 15.606], [3.18, 1.595, 13.957], [3.866, 4.376, 17.51], [0.513, -0.114, 17.664], [5.889, -0.546, 18.163], [7.209, 8.471, 22.944], [1.43, 4.947, 17.774], [7.054, -0.144, 12.709], [4.623, 6.722, 21.84], [2.228, 6.832, 13.485], [8.565, 8.664, 19.276], [6.97, 8.206, 18.296], [1.797, 6.941, 19.104], [5.736, 4.971, 21.554], [3.207, 1.473, 21.358], [0.815, -0.282, 23.37], [3.207, 4.975, 21.358], [3.888, 4.862, 13.727], [8.505, 3.223, 23.319], [0.19, 6.614, 17.841], [1.961, 4.969, 22.945], [6.064, 3.223, 23.368], [0.486, 8.47, 21.557], [5.443, 2.762, 15.961], [7.21, 4.971, 22.945], [1.96, 1.469, 22.945], [9.729, 1.167, 14.22], [7.21, 1.471, 22.945], [0.815, 3.22, 23.373], [3.256, 3.222, 23.313], [4.303, 6.623, 19.725], [4.34, 3.27, 19.693], [8.457, 1.473, 21.36], [2.951, 4.948, 19.247], [4.559, 1.342, 17.953], [3.257, 6.722, 23.316], [9.873, 6.719, 21.845], [4.624, 3.223, 21.841], [9.42, 6.778, 19.643], [9.533, 3.176, 19.512], [9.629, 1.448, 17.433], [0.472, 3.18, 17.888], [0.485, 4.97, 21.558], [1.81, 3.218, 19.514], [8.449, 3.273, 15.684], [4.215, 6.656, 15.938], [0.484, 1.47, 21.56], [1.134, 1.748, 14.432], [1.018, 6.908, 16.059], [9.33, 5.139, 17.379], [0.817, 6.719, 23.37], [1.962, 8.468, 22.944], [9.873, 3.219, 21.846], [4.452, -0.406, 19.75], [8.506, 6.722, 23.319], [8.506, -0.28, 23.317], [1.968, -0.522, 19.037], [3.215, 8.34, 19.294], [4.624, -0.277, 21.842], [8.27, 1.441, 19.12], [5.735, 8.472, 21.554], [10.036, 8.561, 17.782], [8.457, 4.974, 21.36], [4.152, 8.793, 17.524], [7.171, -0.19, 19.68], [6.664, 4.705, 14.258], [5.174, 2.959, 13.819], [6.875, 2.934, 18.965], [3.629, -0.36, 13.129], [1.092, 3.178, 15.766], [6.537, 4.848, 17.258], [5.595, 1.306, 11.986], [2.536, 5.246, 15.635], [0.085, 9.605, 11.183], [1.469, 9.972, 12.812], [8.544, 9.583, 15.643], [4.706, 7.346, 12.526], [7.947, 4.96, 19.145], [7.643, 4.976, 15.749], [7.163, 0.809, 17.356], [9.73, -0.101, 19.606], [5.318, 3.144, 17.739], [6.786, 1.042, 14.242], [8.046, 6.918, 15.503], [1.03, -0.116, 15.736], [0.826, 8.443, 14.491]]}, "notes_on_the_results": {"known_limit": "Where our DFT code holds a lanthanide's 4f shell in the core, it uses pslibrary's PAW files with an added f projector. That projector was set by agreement with VASP, so a repeat in VASP isn't wholly independent. "}, "run_times": ["melt and quench of 2 cells with the learned potential PET-MAD, 64 runs (166 atoms): 3,091 to 5,809 s each on 4 vCPUs (AMD EPYC, Intel Xeon).", "r²SCAN relaxation in our DFT code, 128 runs (166 atoms): 147 to 1,119 s each on 16 vCPUs (AMD EPYC, Intel Xeon).", "HSE06 single point in our DFT code, 4 runs (166 atoms): 480 to 665 s each on 16 vCPUs (AMD EPYC)."]}